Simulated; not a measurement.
{"material": "amorphous Al₅₇B₂₂Ge₁₆Ti₅ oxide", "nominal_atomic_percent": {"Al": 21.88, "B": 8.45, "Ge": 6.14, "O": 61.61, "Ti": 1.92}, "how_its_cells_were_made": "The learned potential PET-MAD-S 1.6 cooled 6 melts of about 99 atoms (starting temperature 3400 to 3800 K) at 93 to 100 K/ps, with its pressure corrected to DFT's, to 45% of their starting temperature, and then to 300 K in a few ps. VASP, in r²SCAN+rVV10 without spin, then relaxed each glass's atoms and volume at 0 K. Springs kept the hot anions from pairing. So fast a quench leaves more disorder than a real glass has, and the composition may really crystallise or unmix.", "cell": "Number 4 of 6. One cell's values scatter about the glass's.", "atoms_in_the_cell": {"Al": 22, "B": 8, "Ge": 6, "O": 61, "Ti": 2}, "structure": {"method": "A learned potential's quench, last relaxed in r²SCAN+rVV10 by our DFT code.", "cubic_cell_side_angstrom": 10.486, "positions_angstrom": {"Al": [[3.23, 0.78, 4.22], [4.75, 6.65, 5.43], [8.17, 6.86, 2.18], [7.68, 0.24, 9.04], [0.21, 4.48, 1.72], [7.27, 8.19, 10.0], [5.16, 5.2, 8.09], [4.0, 9.19, 6.46], [5.69, 5.85, 0.54], [2.36, 5.51, 7.25], [2.83, 6.01, 2.68], [3.14, 5.3, 10.43], [5.48, 1.88, 7.83], [1.32, 2.69, 6.06], [3.14, 2.98, 8.91], [1.55, 8.79, 7.44], [2.2, 8.22, 4.12], [6.84, 8.46, 4.81], [3.91, 10.01, 1.93], [7.44, 3.25, 9.73], [0.65, 7.22, 1.32], [0.3, 2.1, 3.51]], "B": [[5.46, 0.82, 5.3], [10.43, 7.15, 7.33], [8.5, 9.92, 6.55], [6.49, 0.03, 3.03], [1.07, 4.51, 4.65], [6.66, 5.5, 4.0], [1.88, 1.23, 8.11], [9.71, 1.35, 7.38]], "Ge": [[8.22, 5.65, 8.07], [4.34, 9.8, 9.41], [2.92, 2.79, 1.75], [10.09, 9.48, 0.38], [8.01, 2.21, 2.07], [5.32, 3.24, 3.47]], "O": [[9.38, 3.07, 2.68], [4.17, 5.85, 1.47], [10.44, 3.71, 0.12], [9.6, 6.1, 7.05], [1.82, 4.52, 5.87], [10.26, 8.48, 7.38], [6.06, 9.43, 9.53], [1.82, 1.69, 4.65], [1.72, 1.86, 9.37], [9.28, 1.12, 8.68], [8.38, 9.1, 5.46], [1.35, 6.89, 7.54], [0.12, 0.63, 0.64], [6.77, 1.76, 8.98], [3.49, 9.47, 0.37], [7.66, 9.79, 7.58], [7.86, 8.22, 3.3], [3.17, 9.63, 3.5], [6.2, 10.24, 4.41], [6.64, 5.59, 7.31], [4.25, 0.98, 8.81], [2.45, 8.65, 5.88], [2.47, 4.67, 8.78], [3.72, 3.8, 2.98], [4.85, 1.75, 4.26], [5.34, 8.28, 5.92], [1.49, 0.01, 7.83], [3.32, 1.19, 2.24], [0.41, 8.34, 4.37], [1.3, 5.16, 3.5], [8.34, 2.15, 0.36], [9.88, 8.6, 1.91], [0.05, 2.39, 7.23], [4.16, 0.26, 5.73], [5.91, 4.45, 4.55], [6.37, 2.87, 2.16], [3.47, 6.75, 4.23], [6.14, 1.43, 6.31], [4.75, 3.46, 8.16], [6.37, 6.65, 4.67], [3.44, 3.43, 0.22], [6.49, 4.46, 10.44], [7.7, 0.65, 2.81], [1.97, 7.57, 2.43], [5.64, 10.16, 2.08], [1.25, 2.92, 2.16], [4.6, 6.03, 9.56], [2.56, 2.17, 7.28], [9.76, 6.07, 1.73], [1.69, 5.55, 1.01], [8.51, 4.03, 8.62], [8.14, 7.01, 9.13], [0.64, 8.21, 10.27], [8.41, 9.57, 10.26], [0.2, 3.45, 4.75], [4.04, 5.86, 6.83], [9.35, 0.52, 6.37], [6.86, 7.18, 0.93], [3.54, 8.87, 8.13], [10.22, 0.46, 3.52], [7.42, 5.43, 2.92]], "Ti": [[10.36, 2.1, 10.02], [9.58, 9.29, 3.78]]}}, "density": {"method": "The volume that VASP's r²SCAN+rVV10 gave after the learned potential's quench.", "known_error": "It was 4% from the measured density (root mean square) in 45 oxide glasses and dense films.", "g_per_cm3": 3.15}, "thermal_conductivity": {"method": "Calculated by the harmonic theory of Allen and Feldman, in r²SCAN+rVV10 without spin, by our plane-wave PAW DFT code. That relaxed the cell's atoms again at its volume, to 0.003 eV/Å, and found its force constants by perturbation theory, at 500 eV and Γ. They were interpolated to 4×4×4 wavevectors, with the long-ranged forces of the Born charges. A mode's diffusivity sums its couplings to the others by the heat flux, and we gave that sum's delta function a Gaussian's standard deviation of 1.5 meV, which is four spacings of the lower half of the modes. The modes have Bose–Einstein statistics, and the structure is frozen at every temperature. Anharmonicity, the long free paths of sound waves, any electrons' heat and a film's interfaces are left out.", "known_error": "It usually reads low, and it failed its check on films. For about 55 bulk oxide glasses at room temperature, it gave a median 0.8 of the measured value, and 0.65 to 1.1 for eight in ten. About a quarter of those were measured as diffusivities, which we multiplied by our own heat capacities. For 19 oxide and nitride films the median was 0.8 too, but that range was 0.5 to 1.6, and it predicted the changes between one laboratory's films no better than assuming none. In–Zn and In–Ga–Zn oxides read 0.45 to 0.75, and no oxide of Hf or Zr could be checked. Other temperatures are nearly unchecked, and the cold values can be much lower still, as Si₃N₄'s was at 100 K.", "at_300_k_w_per_m_k": 0.984, "along_x_y_and_z_at_300_k_w_per_m_k": [0.977, 1.0, 0.974], "by_temperature_w_per_m_k": {"100 K": 0.442, "150 K": 0.644, "200 K": 0.793, "250 K": 0.903, "300 K": 0.984, "400 K": 1.09, "500 K": 1.15, "600 K": 1.19}}, "dielectric_response": {"method": "Perturbation theory in r²SCAN+rVV10 by our DFT code, on a shifted 2×2×2 mesh, with the ions' part from the harmonic modes at Γ. One soft mode can dominate that part in a cell.", "known_error": "These weren't themselves checked against measurements. In 356 oxide cells both constants were a median 2% above those of a method in VASP, whose static constant erred by about 25% against measured oxides. That one was 1.6 to 1.8 times too high for five of nine films with much La or Zr, and only 0.4 to 0.6 of the four highest measured constants, those of Nb₂O₅, SrTa₂O₆, LaLuO₃ and a bismuth borate.", "electronic_dielectric_constant": 2.8, "static_dielectric_constant": 7.41, "mean_born_charges_e": {"Al": 2.84, "B": 2.23, "Ge": 3.23, "O": -1.76, "Ti": 3.94}}, "run_times": ["r²SCAN+rVV10 relaxation, perturbation theory with a field and Allen–Feldman sums in our DFT code (99 atoms): 391 s on 16 vCPUs (AMD EPYC)."]}